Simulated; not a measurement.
{"formula": "HfPt3", "space_group": "P6_3/mmc", "property": "shifts of the vibrations at Γ with pressure", "method": {"name": "harmonic modes at Γ, from force constants by perturbation theory in r²SCAN, in cells with 2% less and more volume, with the shape and atoms relaxed", "program": "The DFT code, with our own scripts for the modes and their slopes", "known_error": "In our only test on a metal, Sb, the slope was nearly twice the measured one, while in 14 insulators without moments, half of 62 measured slopes, all under 10 cm⁻¹ per GPa, were met within 0.4."}, "notes": ["A Grüneisen parameter is −d ln ν/d ln V, and a slope is that times the frequency over the bulk modulus, both at zero pressure and 0 K.", "In our tests, two codes' Grüneisen parameters differed by up to 0.15 for lines above 170 cm⁻¹, and mostly by up to 0.4 for those from 90 to 150, and none under 90 was compared. For a line near 90 cm⁻¹ that pressure softens fast, they were −5.9 and −4.4.", "In our tests on 20 non-magnetic metals in r²SCAN, 1.5 times the k-points along each axis changed the highest line's Grüneisen parameter by 3% or less in 18, and by 10 and 14% in the other two.", "The k-points can move a metal's low modes far: in our tests a denser mesh raised one by half in one metal, and made a large imaginary one real in another.", "The values leave out spin–orbit coupling."], "caution": "Some of these results are doubtful; see the notes after them.", "structure": {"cell": {"a": 5.667, "c": 9.258}, "sites": [["Hf", "2a", 0, 0, 0], ["Hf", "2c", "1/3", "2/3", 0.25], ["Pt", "6g", 0.5, 0, 0], ["Pt", "6h", 0.8304, 0.6608, 0.25]], "relaxed_in": "r²SCAN", "starting_structure": "a measured one from the Crystallography Open Database"}, "values": {"highest_mode_slope_cm-1_per_GPa": 1.9, "highest_mode_gruneisen_parameter": 2.55, "least_gruneisen_parameter_of_modes_from_50_cm-1": 1.8, "modes": [{"frequency_cm-1": 64, "symmetry": "E2u", "allowed_in": "neither Raman nor infrared", "gruneisen_parameter": 2.2, "slope_cm-1_per_GPa": 0.6, "kinetic_energy_and_motion": "Pt 80%, Hf 20%"}, {"frequency_cm-1": 74, "symmetry": "E2g", "allowed_in": "Raman", "gruneisen_parameter": 1.8, "slope_cm-1_per_GPa": 0.5, "kinetic_energy_and_motion": "Pt 81%, Hf 19%"}, {"frequency_cm-1": 85, "symmetry": "A2u", "allowed_in": "infrared", "gruneisen_parameter": 2.7, "slope_cm-1_per_GPa": 0.9, "kinetic_energy_and_motion": "Hf 79%, Pt 21%"}, {"frequency_cm-1": 87, "symmetry": "E1u", "allowed_in": "infrared", "gruneisen_parameter": 2.5, "slope_cm-1_per_GPa": 0.9, "kinetic_energy_and_motion": "Hf 63%, Pt 37%"}, {"frequency_cm-1": 89, "symmetry": "B1u", "allowed_in": "neither Raman nor infrared", "gruneisen_parameter": 2.3, "slope_cm-1_per_GPa": 0.8, "kinetic_energy_and_motion": "Pt 100%"}, {"frequency_cm-1": 93, "symmetry": "E1u", "allowed_in": "infrared", "gruneisen_parameter": 2.4, "slope_cm-1_per_GPa": 0.9, "kinetic_energy_and_motion": "Pt 89%"}, {"frequency_cm-1": 96, "symmetry": "A1u", "allowed_in": "neither Raman nor infrared", "gruneisen_parameter": 2.9, "slope_cm-1_per_GPa": 1.1, "kinetic_energy_and_motion": "Pt 100%"}, {"frequency_cm-1": 98, "symmetry": "E2u", "allowed_in": "neither Raman nor infrared", "gruneisen_parameter": 2.3, "slope_cm-1_per_GPa": 0.9, "kinetic_energy_and_motion": "Pt 67%, Hf 33%"}, {"frequency_cm-1": 104, "symmetry": "A2g", "allowed_in": "neither Raman nor infrared", "gruneisen_parameter": 2.6, "slope_cm-1_per_GPa": 1.1, "kinetic_energy_and_motion": "Pt 100%"}, {"frequency_cm-1": 109, "symmetry": "E2g", "allowed_in": "Raman", "gruneisen_parameter": 2.4, "slope_cm-1_per_GPa": 1.0, "kinetic_energy_and_motion": "Hf 56%, Pt 44%"}, {"frequency_cm-1": 110, "symmetry": "E1u", "allowed_in": "infrared", "gruneisen_parameter": 2.4, "slope_cm-1_per_GPa": 1.1, "kinetic_energy_and_motion": "Pt 88%"}, {"frequency_cm-1": 111, "symmetry": "E2u", "allowed_in": "neither Raman nor infrared", "gruneisen_parameter": 2.4, "slope_cm-1_per_GPa": 1.1, "kinetic_energy_and_motion": "Pt 92%"}, {"frequency_cm-1": 119, "symmetry": "A2u", "allowed_in": "infrared", "gruneisen_parameter": 3.1, "slope_cm-1_per_GPa": 1.5, "kinetic_energy_and_motion": "Hf 75%, Pt 25%"}, {"frequency_cm-1": 119, "symmetry": "E1u", "allowed_in": "infrared", "gruneisen_parameter": 2.6, "slope_cm-1_per_GPa": 1.3, "kinetic_energy_and_motion": "Pt 57%, Hf 43%"}, {"frequency_cm-1": 120, "symmetry": "B2u", "allowed_in": "neither Raman nor infrared", "gruneisen_parameter": 2.1, "slope_cm-1_per_GPa": 1.0, "kinetic_energy_and_motion": "Hf 54%, Pt 46%"}, {"frequency_cm-1": 122, "symmetry": "B1u", "allowed_in": "neither Raman nor infrared", "gruneisen_parameter": 2.6, "slope_cm-1_per_GPa": 1.3, "kinetic_energy_and_motion": "Pt 100%"}, {"frequency_cm-1": 124, "symmetry": "E1g", "allowed_in": "Raman", "gruneisen_parameter": 2.6, "slope_cm-1_per_GPa": 1.3, "kinetic_energy_and_motion": "Pt 100%"}, {"frequency_cm-1": 128, "symmetry": "E2u", "allowed_in": "neither Raman nor infrared", "gruneisen_parameter": 2.8, "slope_cm-1_per_GPa": 1.4, "kinetic_energy_and_motion": "Pt 73%, Hf 27%"}, {"frequency_cm-1": 132, "symmetry": "B1g", "allowed_in": "neither Raman nor infrared", "gruneisen_parameter": 2.4, "slope_cm-1_per_GPa": 1.3, "kinetic_energy_and_motion": "Pt 85%"}, {"frequency_cm-1": 136, "symmetry": "B2u", "allowed_in": "neither Raman nor infrared", "gruneisen_parameter": 2.5, "slope_cm-1_per_GPa": 1.4, "kinetic_energy_and_motion": "Pt 65%, Hf 35%"}, {"frequency_cm-1": 146, "symmetry": "B1g", "allowed_in": "neither Raman nor infrared", "gruneisen_parameter": 2.1, "slope_cm-1_per_GPa": 1.2, "kinetic_energy_and_motion": "Hf 85%"}, {"frequency_cm-1": 151, "symmetry": "E1u", "allowed_in": "infrared", "gruneisen_parameter": 2.9, "slope_cm-1_per_GPa": 1.8, "kinetic_energy_and_motion": "Pt 68%, Hf 32%"}, {"frequency_cm-1": 154, "symmetry": "E2g", "allowed_in": "Raman", "gruneisen_parameter": 2.9, "slope_cm-1_per_GPa": 1.8, "kinetic_energy_and_motion": "Pt 76%, Hf 24%"}, {"frequency_cm-1": 160, "symmetry": "A2u", "allowed_in": "infrared", "gruneisen_parameter": 3.1, "slope_cm-1_per_GPa": 2.0, "kinetic_energy_and_motion": "Pt 79%, Hf 21%"}, {"frequency_cm-1": 165, "symmetry": "E2u", "allowed_in": "neither Raman nor infrared", "gruneisen_parameter": 2.8, "slope_cm-1_per_GPa": 1.9, "kinetic_energy_and_motion": "Pt 88%"}, {"frequency_cm-1": 167, "symmetry": "E1u", "allowed_in": "infrared", "gruneisen_parameter": 2.8, "slope_cm-1_per_GPa": 1.9, "kinetic_energy_and_motion": "Pt 84%, Hf 16%"}, {"frequency_cm-1": 169, "symmetry": "B2u", "allowed_in": "neither Raman nor infrared", "gruneisen_parameter": 2.6, "slope_cm-1_per_GPa": 1.7, "kinetic_energy_and_motion": "Pt 92%"}, {"frequency_cm-1": 175, "symmetry": "A1g", "allowed_in": "Raman", "gruneisen_parameter": 2.48, "slope_cm-1_per_GPa": 1.7, "kinetic_energy_and_motion": "Pt 100%"}, {"frequency_cm-1": 183, "symmetry": "A2u", "allowed_in": "infrared", "gruneisen_parameter": 2.5, "slope_cm-1_per_GPa": 1.8, "kinetic_energy_and_motion": "Pt 98%"}, {"frequency_cm-1": 183, "symmetry": "B2u", "allowed_in": "neither Raman nor infrared", "gruneisen_parameter": 2.55, "slope_cm-1_per_GPa": 1.9, "kinetic_energy_and_motion": "Pt 97%"}], "bulk_modulus_GPa": 250, "percent_change_of_axes_for_1_percent_of_volume": {"a": 0.33, "c": 0.33}}, "ground_state": {"method": "r²SCAN", "program": "dft", "energy_above_hull_meV_per_atom": 0, "magnetic_order": "none"}, "notes_on_the_results": {"notes": ["If it's really a metal, free electrons largely hide the infrared lines.", "A separate calculation of its harmonic spectrum, by frozen waves, found no imaginary mode at its own wavevectors."]}, "run_times": {"this_property": ["r²SCAN relaxation in a fixed cell, 5 runs (16 atoms, 486 k-points): from 12 s (1 step) to 27 s (3 steps) on 16 vCPUs (AMD EPYC), summing to 1.7 min.", "r²SCAN DFPT Γ-point phonons with their ground state, 3 runs (16 atoms, 486 k-points): 71 to 83 min each on 16 vCPUs (AMD EPYC), summing to 3.8 h.", "Together these used 62 vCPU-hours."]}}